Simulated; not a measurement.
{"formula": "GaF3", "space_group": "R-3c", "property": "Seebeck coefficient against doping and temperature", "of": {"carriers": "electrons"}, "method": {"name": "Boltzmann equation at a constant relaxation time, on r²SCAN's bands with spin–orbit coupling", "program": "The DFT code and BoltzTraP2 26.3.1"}, "notes": ["BoltzTraP2 interpolated the bands from 85 k-points that symmetry leaves distinct, and misses further points near the edges by about 1 meV.", "Each mass is that of one parabolic band with as many electrons and the same conductivity or Seebeck coefficient.", "The values without an axis are for grains of all orientations side by side.", "While one sign of carrier conducts, the coefficient depends on how the relaxation time changes with energy, and not on its length. The second set of values has scattering in proportion to the density of states, which in doped crystals missed measurements by more, nearly always falling short, and sometimes had the wrong sign.", "The highest power factor is sought among the dopings of 10¹⁷ to 10²¹ per cm³ that give the coefficient the carriers' own sign, and leave the Fermi level within 0.5 eV of the gap.", "Doping only moves the Fermi level in the static crystal's bands, which is crude at 10²¹ per cm³. Phonon drag and polarons are left out, and whether the crystal can be so doped or so heated isn't calculated.", "The remaining notes are on the crystal's structure and ground state.", "The gap of a halide in r²SCAN is typically 25 to 35% too narrow, by our tests."], "caution": "Some of these results are doubtful; see the notes after them.", "structure": {"cell": {"a": 4.936, "c": 13.1}, "sites": [["Ga", "6b", 0, 0, 0], ["F", "18e", 0.3805, 0, 0.25]], "relaxed_in": "r²SCAN", "starting_structure": "a measured one from the Crystallography Open Database"}, "values": {"net_doping_per_cm3": [1e+18, 1e+19, 1e+20, 1e+21], "seebeck_coefficient_microvolt_per_K": {"300 K": [-407, -216, -70, null], "600 K": [-496, -301, -126, null], "900 K": [-550, -353, -168, null]}, "seebeck_coefficient_with_scattering_by_density_of_states_microvolt_per_K": {"300 K": [-358, -173, -46, null], "600 K": [-449, -255, -91, null], "900 K": [-502, -306, -127, null]}, "seebeck_coefficient_by_axis_microvolt_per_K": {"a": {"300 K": [-407, -216, -70, null], "600 K": [-496, -301, -126, null], "900 K": [-550, -353, -168, null]}, "c": {"300 K": [-407, -216, -70, null], "600 K": [-497, -301, -126, null], "900 K": [-550, -353, -168, null]}}, "conductivity_over_relaxation_time_1e18_per_ohm_m_s": {"300 K": [0.055, 0.55, 5.3, null], "600 K": [0.054, 0.54, 5.3, null], "900 K": [0.053, 0.53, 5.2, null]}, "conductivity_over_relaxation_time_by_axis_1e18_per_ohm_m_s": {"a": {"300 K": [0.052, 0.52, 5.1, null], "600 K": [0.051, 0.51, 5.0, null], "900 K": [0.051, 0.5, 5.0, null]}, "c": {"300 K": [0.059, 0.59, 5.8, null], "600 K": [0.058, 0.58, 5.7, null], "900 K": [0.057, 0.57, 5.6, null]}}, "fermi_level_above_the_conduction_band_bottom_eV": {"300 K": [-0.06, 0.01, 0.15, null], "600 K": [-0.17, -0.04, 0.13, null], "900 K": [-0.3, -0.12, 0.11, null]}, "conductivity_mass_in_electron_masses": {"300 K": [0.51, 0.52, 0.53, null], "600 K": [0.52, 0.52, 0.54, null], "900 K": [0.53, 0.53, 0.54, null]}, "seebeck_mass_in_electron_masses": {"300 K": [0.51, 0.51, 0.51, null], "600 K": [0.51, 0.51, 0.52, null], "900 K": [0.52, 0.52, 0.52, null]}, "highest_power_factor_over_relaxation_time_1e10_W_per_m_K2_s": {"300 K": 3.0, "600 K": 8.3, "900 K": 15}, "doping_at_that_power_factor_per_cm3": {"300 K": 3e+19, "600 K": 9e+19, "900 K": 2e+20}, "seebeck_coefficient_at_that_power_factor_microvolt_per_K": {"300 K": -130, "600 K": -131, "900 K": -131}, "gap_of_these_bands_eV": 6.22}, "ground_state": {"method": "r²SCAN", "program": "dft", "energy_above_hull_meV_per_atom": 0, "magnetic_order": "none"}, "notes_on_the_results": {"notes": ["The bands have a gap of 6.22 eV, against a gap of 6.22 eV without spin–orbit coupling.", "Within 0.3 eV of their bottom, the conduction bands have minima at Γ (one valley).", "A null Seebeck coefficient at one doping is where the Fermi level would lie over 0.5 eV beyond the gap, which wasn't calculated."], "on_the_method": {"known_error": "In our only tests with gaps over 1 eV in r²SCAN, on three oxides and TiCoSb, whose gaps reach 2.2 eV, it fell short of all 14 measured coefficients, typically by a third."}}, "run_times": {"this_property": ["r²SCAN+SOC single point with band energies, 2 runs (8 atoms, 100 k-points): 7 s (bands at 46 k-points) and 9 s (bands at 49 k-points) on 16 vCPUs (AMD EPYC).", "r²SCAN+SOC single point with band energies (8 atoms, 100 k-points, bands at 18 k-points): 12 s on 4 vCPUs (AMD EPYC).", "BoltzTraP2, band interpolation and Boltzmann transport (8 atoms, 11 bands, 85 irreducible k-points): 10 s on 4 vCPUs (AMD EPYC).", "BoltzTraP2, band interpolation and search for valleys (8 atoms, 11 bands, 85 irreducible k-points): 6 s on 4 vCPUs (AMD EPYC).", "Together these used 6.1 vCPU-minutes."]}}